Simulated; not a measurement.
{"formula": "RbCeGaS4", "space_group": "P2_1/m", "property": "relaxed structure and formation energy", "method": {"name": "r²SCAN+rVV10", "program": "dft", "known_error": "On compounds with a large volume per atom in our tests, it missed measured formation enthalpies by 0.06 eV per atom and volumes by 1.7% on average. Its competing phases and elements may have used any of our builds. Put on one zero, their energies agreed within 0.13 meV per atom in nine of ten, but about one magnetic run in fifty ended in another state."}, "notes": ["A learned potential took the relaxation's first steps, and DFT finished it. No distortion of lower symmetry was looked for, except any that an order of spins or orbitals brings, so the crystal may be unstable against one.", "The hull is built from a list of measured and predicted phases of these elements, in the same method. Most of those were relaxed by a learned potential and then loosely by DFT, which in a few left the potential's cell as it was.", "A label such as S1 counts that element's sites, in the structure's order.", "The formation energy is relative to bcc Rb, fcc Ce, α-Ga and orthorhombic S₈.", "Our list of phases has no other structure of this formula, so none was compared.", "r²SCAN leaves the 4f electron of trivalent Ce at the Fermi level, which can make an insulator a metal. A partly filled 4f shell has several states in r²SCAN, and a calculation can end in one that is up to 0.1 eV per atom above the lowest."], "caution": "Some of these results are doubtful; see the notes after them.", "values": {"formation_energy_eV_per_atom": -1.538, "energy_above_hull_meV_per_atom": 71, "cohesive_energy_eV_per_atom": 4.47, "band_gap_eV": 0.52, "gap_is_direct": true, "least_direct_gap_eV": 0.52, "density_g_per_cm3": 3.91, "volume_Å3_per_atom": 25.68, "magnetic_order": "none", "dimensions_of_bonding": 3, "is_polar": false, "nearest_neighbours_Å": {"Ga–S": 2.23, "Ce–S": 2.72, "Rb–S": 3.21}, "neighbours": {"Rb": "8 S at 3.21 to 3.55 Å [1 more S at 4.16 Å]", "Ce": "8 S (6 at 2.72 to 2.84 and 2 at 3.53 Å) and 2 Ga at 3.32 and 3.44 Å [1 more S at 4.17 Å]", "Ga": "4 S (1 at 2.23, 1 at 2.26 and 2 at 2.27 Å) and 1 Ce at 3.32 Å [GaS₄ tetrahedron, angles 98 to 116°]", "S1": "1 Ga at 2.23 Å, 1 Ce at 2.74 Å and 3 Rb (1 at 3.36 and 2 at 3.50 Å)", "S2": "1 Ga at 2.26 Å, 3 Ce (1 at 2.72 and 2 at 3.53 Å) and 1 Rb at 3.21 Å", "S3": "1 Ga at 2.27 Å, 2 Ce at 2.81 and 2.84 Å and 2 Rb at 3.48 and 3.55 Å"}, "shortest_distances_of_other_pairs_Å": {"Rb–Ga": 3.8}, "lowest_mixture_of_other_formulas": [{"formula": "RbGaS2", "space_group": "C2/c", "share_of_atoms": 0.44, "formation_energy_eV_per_atom": -1.26, "structure_is_from": "the Materials Project"}, {"formula": "Ce3S5", "space_group": "Pnma", "share_of_atoms": 0.264, "formation_energy_eV_per_atom": -2.321, "structure_is_by_analogy": true}, {"formula": "RbCe2S6", "space_group": "Immm", "share_of_atoms": 0.198, "formation_energy_eV_per_atom": -1.725, "structure_is_by_analogy": true}, {"formula": "RbGa3S5", "space_group": "P2_1/c", "share_of_atoms": 0.099, "formation_energy_eV_per_atom": -1.028, "structure_is_from": "the Materials Project"}], "energy_above_that_mixture_meV_per_atom": 71}, "structure": {"cell": {"a": 6.463, "b": 6.553, "c": 8.98, "beta": 109}, "sites": [["Rb", "2e", 0.2479, 0.25, 0.4439], ["Ce", "2e", 0.2647, 0.25, 0.9448], ["Ga", "2e", 0.7217, 0.25, 0.8287], ["S", "2e", 0.921, 0.25, 0.668], ["S", "2e", 0.9455, 0.25, 0.081], ["S", "4f", 0.4812, 0.5114, 0.7964]], "relaxed_in": "r²SCAN+rVV10", "before_relaxation": {"source": "a calculated one from the Alexandria database", "space_group": "P2_1/m", "cell": {"a": 6.545, "b": 6.654, "c": 9.189, "beta": 108.36}, "sites": [["Rb", "2e", 0.2398, 0.25, 0.4421], ["Ce", "2e", 0.268, 0.25, 0.9467], ["Ga", "2e", 0.7275, 0.25, 0.8345], ["S", "2e", 0.9298, 0.25, 0.677], ["S", "2e", 0.951, 0.25, 0.0806], ["S", "4f", 0.487, 0.5096, 0.8023]]}}, "notes_on_the_results": {"notes": ["With a gap as narrow as this crystal's, r²SCAN+rVV10 can put the wrong valley lowest, as it does in Ge.", "Through its 8 S, Ce shares edges with 4 Ce and 4 Ga, and corners with 2 Ce. Through its 4 S, Ga shares edges with 4 Ce. That count leaves out Rb.", "No moments survive from a start with parallel spins.", "The band gap is direct, at Γ.", "At its size, the gap in r²SCAN+rVV10 is typically 20 to 40% too narrow, by our tests, and can be under half the real one.", "Its Ce comes out tetravalent, with no moment, which is doubtful in a compound without N, O, F or Cl: in our tests Ce was trivalent in all 30 such compounds that had a gap and a measured structure, though most of their formulas ask for that. So the real crystal, if it exists, may have moments on Ce, and then a narrower gap or none, whatever the method's usual error."]}, "run_times": {"relaxation_and_ground_state": ["The learned potential PET-MAD, first guess at the structure, which DFT may not use (14 atoms): 10 s on 4 vCPUs (AMD EPYC).", "r²SCAN+rVV10 single point (14 atoms, 24 k-points, spin-polarised): 25 s on 4 vCPUs (Intel Xeon).", "r²SCAN+rVV10 single point, 2 runs (14 atoms): 10 s (128 k-points) and 12 s (120 k-points) on 16 vCPUs (Intel Xeon).", "r²SCAN+rVV10 relaxation (14 atoms, 60 k-points, 7 steps): 31 s on 16 vCPUs (Intel Xeon).", "r²SCAN+rVV10 single point with band energies, 2 runs (14 atoms, 72 k-points): 9 s (bands at 14 k-points) and 19 s (bands at 128 k-points) on 16 vCPUs (Intel Xeon).", "Together these used 24 vCPU-minutes."]}}